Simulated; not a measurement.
{"formula": "SrCu(HF2)F4", "space_group": "P-1", "property": "refractive index and optical absorption", "method": {"name": "r²SCAN by independent particles, moved to HSE06's gap, without excitons, local fields, phonons or spin–orbit coupling", "program": "dft"}, "notes": ["The onsets share the error of HSE06's gap. In our one test on a compound with trivalent Cu, Ag or Au, the mixed-valent AgO, HSE06's gap was a few tenths of an eV narrower than the measured one, though it often overstates other metals' gaps between d levels.", "Coordinates of k are in the reciprocal axes of the conventional cell.", "The remaining notes are on the crystal's structure and ground state.", "In our tests on oxides and fluorides of Cu or Ag that is beyond divalent, the gap in r²SCAN was typically 45 to 65% narrower than HSE06's, which may itself be too wide."], "caution": "Some of these results are doubtful; see the notes after them.", "structure": {"cell": {"a": 4.344, "b": 4.887, "c": 5.69, "alpha": 96.74, "beta": 112.47, "gamma": 89.71}, "sites": [["Sr", "1a", 0, 0, 0], ["Cu", "1g", 0, 0.5, 0.5], ["H", "1e", 0.5, 0.5, 0], ["F", "2i", 0.1184, 0.6111, 0.2634], ["F", "2i", 0.1951, 0.1914, 0.4686], ["F", "2i", 0.4595, 0.7137, 0.9321]], "relaxed_in": "r²SCAN", "starting_structure": "a calculated one from the Alexandria database"}, "values": {"refractive_index_at_long_wavelengths": 1.57, "electronic_permittivity": 2.46, "refractive_index_at_589_nm": 1.6, "refractive_index_at_589_nm_by_polarisation": {"at 48° from a": 1.41, "at 21° from c": 1.67, "at 25° from b": 1.69}, "birefringence_at_long_wavelengths": 0.254, "birefringence_at_589_nm": 0.285, "abbe_number": 28, "onset_of_direct_absorption_at_1_per_μm_eV": 4.04, "onset_above_band_gap_eV": 0.11, "onset_of_direct_absorption_at_10_per_μm_eV": 4.85, "direct_absorption_at_589_nm_per_μm": 0, "efficiency_of_an_ideal_solar_cell_0.5_μm_thick_by_direct_absorption_percent": 0.0}, "ground_state": {"method": "r²SCAN", "program": "dft", "energy_above_hull_meV_per_atom": 39, "magnetic_order": "none"}, "notes_on_the_results": {"notes": ["The shift to HSE06's gap, of 2.08 eV, is probably set by d or f levels. It would then be false for the other transitions, and this spectrum far from the real one.", "Every transition is moved up by 2.08 eV, which makes the least direct gap 4.00 eV, as in HSE06. The band gap in HSE06 is 3.92 eV, and without phonons nothing is absorbed between the two.", "The transition across r²SCAN's least direct gap, at the zone-boundary point k = (0.5, 0.5, −0.5), is forbidden or nearly so: its Kane energy 2|p|²/m is under 0.01 eV. The first transition at that point whose mean Kane energy is 1 eV or more lies 2.72 eV higher.", "The polarisations' onsets lie close together: their spread, from where one reaches 1 per μm to where all do, is 0.06 eV.", "Up to 11 eV, the mean ε₂, smoothed by 0.1 eV, has peaks of 0.36 at 4.3 eV, 1.9 at 5.4 eV, 0.86 at 6.2 eV and 4.6 at 7.2 eV.", "The shift exceeds the gap that it corrects, so the strength of the absorption near the edge is uncertain.", "If this gap lies between the filled and the empty d levels of Cu, HSE06 may overstate it, since in pyrite it sets such levels over 1 eV farther apart than GW does (Zhang and Jiang, 2021, Front. Chem. 9, 747972). The onsets would then be too high, and the index too low.", "In hindsight, the test on AgO probably shows no error of HSE06's."], "on_the_method": {"known_error": "In our test on pyrite, in which so large a shift was set by d levels, this method put the edge of absorption over 1 eV too high."}}, "run_times": {"this_property": ["HSE06 single point with band energies (9 atoms, 96 k-points, bands at 5 k-points): 10 s on 16 vCPUs (Intel Xeon).", "r²SCAN single point with independent-particle optics (9 atoms, 160 k-points, 67 bands, k·p interpolation between the k-points): 40 s on 4 vCPUs (Intel Xeon).", "r²SCAN single point with independent-particle optics (9 atoms, 160 k-points, 1 k-point for the optics, 19 empty bands): 35 s on 4 vCPUs (Intel Xeon).", "Together these used 7.7 vCPU-minutes."]}}